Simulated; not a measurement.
{"formula": "Ga2SnBi2", "space_group": "P4/mbm", "property": "electric field gradients and quadrupole couplings", "method": {"name": "r²SCAN+rVV10", "program": "dft", "known_error": "In our tests on 74 crystals, 83 quadrupole couplings of various elements lay typically 10% from the measured ones, and within 25% four times in five, though small ones can be far off."}, "notes": ["The gradients are for atoms at rest. Vzz is the tensor's principal value of largest size. A coupling is the size of eQVzz/h, for the isotope's tabulated quadrupole moment Q (Stone, IAEA, INDC(NDS)-0833, 2021, and for Bi arXiv:2503.19488). The gradients are calculated with harder PAW data than usual, which can change the gradients at elements other than Bi by about a tenth.", "Spin–orbit coupling is left out, which can move the gradients at and beside Sn and Bi. In our tests it moved some heavy elements' by next to nothing, and Bi's in Bi₂Se₃ by over half."], "caution": "Some of these results are doubtful; see the notes after them.", "structure": {"cell": {"a": 8.906, "c": 3.364}, "sites": [["Ga", "4g", 0.1065, 0.6065, 0], ["Sn", "2b", 0, 0, 0.5], ["Bi", "4h", 0.3084, 0.8084, 0.5]], "relaxed_in": "r²SCAN+rVV10", "starting_structure": "a calculated one from the Alexandria database"}, "values": {"sites": {"Ga": {"Vzz_1e21_V_per_m2": -4.91, "asymmetry": 0.58, "isotope": "69Ga", "quadrupole_coupling_size_MHz": 20.3, "highest_NQR_line_MHz": 10.7}, "Sn": {"Vzz_1e21_V_per_m2": -7.27, "asymmetry": 0.0}, "Bi": {"Vzz_1e21_V_per_m2": 26.5, "asymmetry": 0.75, "Vzz_axis": "along c (towards a neighbouring Bi)", "isotope": "209Bi", "quadrupole_coupling_size_MHz": 270, "highest_NQR_line_MHz": 42.9}}}, "ground_state": {"method": "r²SCAN+rVV10", "program": "dft", "energy_above_hull_meV_per_atom": 206, "magnetic_order": "none"}, "notes_on_the_results": {"notes": ["By Löwdin's projections, Bi's p orbital along the axis of Vzz holds 0.93 electrons, and the two across it 1.03 each on average. These counts move charge from anions to cations, so they compare only between sites with like neighbours, and to about 0.03 electron. In our tests an imbalance of under 0.2 electron followed the gradient poorly.", "At Ga and Sn, a coarser mesh of k-points may change the gradient by up to a quarter, or by 0.04 × 10²¹ V/m² where it is small."]}, "run_times": {"this_property": ["r²SCAN+rVV10 single point with electric field gradients, 2 runs (10 atoms, 800 eV cutoff): 44 s (650 k-points) and 61 s (1,470 k-points) on 16 vCPUs (AMD EPYC).", "r²SCAN+rVV10 single point (10 atoms, 324 k-points): 35 s on 4 vCPUs (AMD EPYC).", "Together these used 30 vCPU-minutes."]}}